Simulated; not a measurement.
{"formula": "MnPt2Zn6", "space_group": "C2/m", "property": "plasma frequency and Fermi velocity", "method": {"name": "r²SCAN", "program": "The DFT code and BoltzTraP2 26.3.1", "known_error": "In our tests on 28 metals, its plasma frequencies missed the measured ones by 13% in the median and were mostly too high, most of all in the magnets Fe and FeSn, at 1.7 and 2.6 times the measured."}, "notes": ["BoltzTraP2 interpolated the bands from 3350 irreducible k-points. The sums over the Fermi surface are at 300 K, without spin–orbit coupling. The plasma frequency is Drude's, unscreened. All electrons are taken to have one mean free path λ, which isn't calculated. Correlations that make electrons heavier are left out.", "These are the figures of the magnetic order that is given, and can change much with that order.", "The remaining notes are on the crystal's structure and ground state.", "r²SCAN can give a metal moments that are too large, or that the real one lacks, and can choose the wrong order."], "structure": {"cell": {"a": 11.617, "b": 3.826, "c": 6.083, "beta": 109.09}, "sites": [["Mn", "2a", 0, 0, 0], ["Pt", "4i", 0.4389, 0, 0.6703], ["Zn", "4i", 0.1052, 0, 0.663], ["Zn", "4i", 0.2226, 0, 0.3373], ["Zn", "4i", 0.3324, 0, 0.0018]], "relaxed_in": "r²SCAN", "starting_structure": "a calculated one from the Alexandria database"}, "values": {"plasma_frequency_eV": 5.78, "rms_fermi_velocity_1e5_m_per_s": 8.22, "resistivity_times_mean_free_path_1e-16_ohm_m2": 13.0, "lowest_plasma_frequency_eV": 4.95, "highest_plasma_frequency_eV": 6.56, "resistivity_times_mean_free_path_along_best_axis_1e-16_ohm_m2": 10.3, "resistivity_times_mean_free_path_along_worst_axis_1e-16_ohm_m2": 16.8, "spin_polarisation_of_current_percent": 34}, "ground_state": {"method": "r²SCAN", "program": "dft", "energy_above_hull_meV_per_atom": 64, "magnetic_order": "ferromagnetic"}, "notes_on_the_results": {"notes": ["The plasma frequency is 6.56 eV along b, 5.71 at 5° from the normal to the bc plane and 4.95 at 5° from c, with a root mean square of 5.78.", "The resistivity times λ is 10.3 × 10⁻¹⁶ Ω m² along b, 13.4 at 7° from a and 16.8 at 7° from the normal to the ab plane, with a harmonic mean of 13.0.", "The mean plasma frequency is 4.74 eV for the majority spin and 3.31 eV for the minority spin, which add in squares. In these sums the two spins have 0.15 and 0.12 states per eV and atom, with root-mean-square velocities of 9.12 and 6.99 × 10⁵ m/s. With one relaxation time, the current's spin polarisation is 34%, in favour of the majority spin."]}, "run_times": {"this_property": ["r²SCAN single point with band energies, 12 runs (9 atoms, 864 k-points, spin-polarised): from 24 s (bands at 670 k-points) to 71 s (bands at 320 k-points) on 16 vCPUs, summing to 7.7 min.", "BoltzTraP2, band interpolation and Boltzmann transport, 3 runs (9 atoms, 11 bands): from 31 s (164 irreducible k-points) to 36 s (1,241 irreducible k-points) on 4 vCPUs (Intel Xeon), summing to 99 s.", "BoltzTraP2, band interpolation and Boltzmann transport (9 atoms, 11 bands, 3,350 irreducible k-points): 50 s on 32 vCPUs (AMD EPYC).", "Together these used 2.6 vCPU-hours."]}}